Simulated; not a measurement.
{"formula": "VNi2P2", "space_group": "P-3m1", "property": "plasma frequency and Fermi velocity", "method": {"name": "r²SCAN", "program": "The DFT code and BoltzTraP2 26.3.1", "known_error": "In our tests on 28 metals, its plasma frequencies missed the measured ones by 13% in the median and were mostly too high, most of all in the magnets Fe and FeSn, at 1.7 and 2.6 times the measured."}, "notes": ["BoltzTraP2 interpolated the bands from 3349 irreducible k-points. The sums over the Fermi surface are at 300 K, without spin–orbit coupling, averaged over magnetic domains. The plasma frequency is Drude's, unscreened. All electrons are taken to have one mean free path λ, which isn't calculated. Correlations that make electrons heavier are left out.", "These are the figures of the magnetic order that is given, and can change much with that order.", "The remaining notes are on the crystal's structure and ground state.", "r²SCAN can give a metal moments that are too large, or that the real one lacks, and can choose the wrong order."], "caution": "The crystal's structure or ground state is in some doubt; see the notes after the results.", "values": {"plasma_frequency_eV": 3.43, "rms_fermi_velocity_1e5_m_per_s": 2.8, "resistivity_times_mean_free_path_1e-16_ohm_m2": 12.9, "lowest_plasma_frequency_eV": 3.3, "highest_plasma_frequency_eV": 3.68, "resistivity_times_mean_free_path_along_best_axis_1e-16_ohm_m2": 11.7, "resistivity_times_mean_free_path_along_worst_axis_1e-16_ohm_m2": 13.6}, "structure": {"cell": {"a": 3.638, "c": 5.583}, "sites": [["V", "1a", 0, 0, 0], ["Ni", "2d", "1/3", "2/3", 0.3487], ["P", "2d", "1/3", "2/3", 0.7506]], "relaxed_in": "r²SCAN", "starting_structure": "a calculated one from the Alexandria database"}, "ground_state": {"method": "r²SCAN", "program": "dft", "energy_above_hull_meV_per_atom": 68, "magnetic_order": "antiferromagnetic"}, "notes_on_the_results": {"notes": ["The plasma frequency is 3.30 eV in the ab plane and 3.68 along c, with a root mean square of 3.43. On their own k-mesh, these sums have 0.74 states per eV and atom at the Fermi level.", "The resistivity times λ is 13.6 × 10⁻¹⁶ Ω m² in the ab plane and 11.7 along c, with a harmonic mean of 12.9.", "The remaining notes are on the crystal's structure and ground state.", "A non-collinear magnetic order, of which none was calculated, is likely to be lower.", "In its magnetic order, a distortion strains the crystal by up to 0.7%, which is averaged out in the structure that is given."]}, "run_times": {"this_property": ["r²SCAN single point with band energies, 13 runs (10 atoms, 768 k-points, spin-polarised): from 18 s (bands at 559 k-points) to 56 s (bands at 558 k-points) on 16 vCPUs, summing to 6.9 min.", "BoltzTraP2, band interpolation and Boltzmann transport, 3 runs (10 atoms): from 4 s (12 bands, 152 irreducible k-points) to 8 s (14 bands, 1,130 irreducible k-points) on 4 vCPUs (AMD EPYC), summing to 17 s.", "BoltzTraP2, band interpolation and Boltzmann transport (10 atoms, 14 bands, 3,349 irreducible k-points): 30 s on 32 vCPUs (Intel Xeon).", "Together these used 2.1 vCPU-hours."]}}